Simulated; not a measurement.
{"material": "Os(0001) on ZnGa₂O₄(001) (spinel structure)", "family": "metal films on oxides and halides", "design": {"metal": "Os(0001)", "substrate": "ZnGa2O4(001)"}, "interface": "Os(0001) on ZnGa₂O₄(001) (spinel structure)", "metal_structure": "hcp", "model": "A clean film on a clean face, at 0 K. It is strained to a common cell with at least six of its atoms to a layer, and never to a smaller one or a multiple of that, even where the two lattices match, so it usually meets the face at many different sites. The work of adhesion is the work to part them, or twice the metal's surface energy if that is less. The contact angle follows from it by the Young–Dupré equation.", "method": "r²SCAN+rVV10 with PAW at 450 eV, in the DFT code. The learned potential PET-MAD searched for the face's reconstruction and the film's placing, and DFT relaxed the lowest that it found, with the ceramic's lower half held and the film's outer layers rigid. There is no dipole correction. Each material's crystal and surface energy, and an insulator's band edges, were calculated once beforehand, and aren't among this design's timed runs.", "check_against_measurements": {"summary": "The work of adhesion was compared with published wetting, mostly read at second hand (Harding 1970, Ogino 1973, Li 1992, Gladkikh 2015, and others). Nearly all is of liquid drops, whose works were divided by 0.78, the median ratio of the liquids' measured tensions to the calculated surface energies. On 46 pairs, changes were 0.73 J/m² off, against 0.84 for predicting none, but changes of substrate alone were no better than predicting none, and Fe, Co and Ni on silica came out about 1 J/m² too low. So the least change is supported only for a change of metal. A single contact angle, fitted to all pairs, does better, at 0.60. Pairs that reacted in the laboratory were left out, though some are allowed here, such as Ti on MgO. The angle was not scored, and the height and the barrier are unchecked. Three pairs that were found later, on Y₂O₃ and BaTiO₃, were missed by 0.4 to 0.6 J/m², and leave those figures nearly as they are. Only 16 of the listed crystals were compared, so the rest are unchecked, as are films of Sb, Bi and compounds.", "properties": {"work of adhesion": {"bar": "missed, with an error in a change of 0.73 J/m² where at most 0.45 was allowed, and 73% of signs right where 80% were needed", "least_change_taken_as_resolved": "0.8 J/m²"}}, "failed": {"a work of adhesion's change between two substrates": "an error in a change of 0.68 J/m², against a bar of 0.45 and 0.60 for predicting no change"}}, "warnings": ["This face is polar, so half of its outermost plane was moved to the slab's other side. A real one may be compensated otherwise."], "work_of_adhesion_J_per_m2": 1.37, "work_to_part_J_per_m2": 1.37, "work_to_part_before_sides_relax_J_per_m2": 2.04, "work_to_part_by_PET_MAD_J_per_m2": 0.92, "given_back_as_sides_relax_J_per_m2": {"film": 0.12, "ceramic": 0.56}, "contact_angle_degrees": 129, "metal_surface_energy_J_per_m2": 3.64, "ceramic_surface_energy_mean_of_both_faces_J_per_m2": 1.59, "first_layer_above_highest_ceramic_atom_angstrom": 1.94, "first_layer_to_nearest_ceramic_atom": {"Os–Zn": {"least_angstrom": 2.53, "mean_angstrom": 3.56, "film_atoms": 21, "film_atoms_near_the_least": 6, "near_means_within_angstrom": 0.35}, "Os–O": {"least_angstrom": 2.27, "mean_angstrom": 2.74, "film_atoms": 21, "film_atoms_near_the_least": 9, "near_means_within_angstrom": 0.35}, "Os–Ga": {"least_angstrom": 2.52, "mean_angstrom": 3.16, "film_atoms": 21, "film_atoms_near_the_least": 6, "near_means_within_angstrom": 0.35}}, "in_the_top_angstrom_of_a_cell_of_the_bare_face": "1 Zn, 8 O and 4 Ga", "area_angstrom2": 138.0, "film_principal_strains": [0.0519, -0.0324], "angle_as_laid_between_film_shortest_in_plane_bond_and_face_shortest_repeat_degrees": 0.0, "k_mesh": [3, 2, 1], "electron_barrier_with_HSE06_edges_eV": 1.24, "ceramic_HSE06_gap_on_its_mesh_eV": 4.47, "barrier_range_over_the_middle_atoms_eV": 0.69, "barrier_definition": "The bulk's HSE06 conduction edge, lined up on the electrostatic potential at the slab's middle atoms, less the slab's r²SCAN+rVV10 Fermi level. The range is the span of those atoms' line-ups. That span is between single sites of a thin, relaxed slab, and isn't the mean's error. In 173 test designs the innermost atoms alone moved the mean by at most about 0.25 eV.", "bulk_HSE06_and_r2SCAN_edges_seconds_on_16_CPUs": 36, "structure_relaxed_by_PET_MAD": {"cell_angstrom": [[5.874, 5.874, 0.0], [-11.747, 11.747, 0.0], [0.0, 0.0, 26.744]], "elements": ["Zn", "Zn", "O", "O", "O", "O", "O", "O", "O", "O", "Ga", "Ga", "Ga", "Ga", "Ga", "Ga", "Ga", "Ga", "O", "O", "O", "O", "O", "O", "O", "O", "Zn", "Zn", "Zn", "Zn", "O", "O", "O", "O", "O", "O", "O", "O", "Ga", "Ga", "Ga", "Ga", "Ga", "Ga", "Ga", "Ga", "O", "O", "O", "O", "O", "O", "O", "O", "Zn", "Zn", "Zn", "Zn", "O", "O", "O", "O", "O", "O", "O", "O", "Ga", "Ga", "Ga", "Ga", "Ga", "Ga", "Ga", "Ga", "O", "O", "O", "O", "O", "O", "O", "O", "Zn", "Zn", "Zn", "Zn", "O", "O", "O", "O", "O", "O", "O", "O", "Ga", "Ga", "Ga", "Ga", "Ga", "Ga", "Ga", "Ga", "O", "O", "O", "O", "O", "O", "O", "O", "Zn", "Zn", "Os", "Os", "Os", "Os", "Os", "Os", "Os", "Os", "Os", "Os", "Os", "Os", "Os", "Os", "Os", "Os", "Os", "Os", "Os", "Os", "Os", "Os", "Os", "Os", "Os", "Os", "Os", "Os", "Os", "Os", "Os", "Os", "Os", "Os", "Os", "Os", "Os", "Os", "Os", "Os", "Os", "Os", "Os", "Os", "Os", "Os", "Os", "Os", "Os", "Os", "Os", "Os", "Os", "Os", "Os", "Os", "Os", "Os", "Os", "Os", "Os", "Os", "Os", "Os", "Os", "Os", "Os", "Os", "Os", "Os", "Os", "Os", "Os", "Os", "Os", "Os", "Os", "Os", "Os", "Os", "Os", "Os", "Os", "Os"], "positions_angstrom": [[2.903, 7.26, 5.5], [-2.971, 13.133, 5.5], [-0.075, 11.529, 5.812], [-5.949, 17.402, 5.812], [0.06, 5.662, 5.837], [-5.813, 11.536, 5.837], [0.049, 8.982, 5.816], [-5.825, 14.856, 5.816], [-0.064, 3.116, 5.792], [-5.938, 8.99, 5.792], [-7.298, 16.054, 5.978], [-1.425, 10.181, 5.978], [-1.386, 4.456, 6.042], [-7.26, 10.33, 6.042], [1.412, 4.307, 5.982], [-4.461, 10.18, 5.982], [1.374, 10.328, 6.044], [-4.499, 16.202, 6.044], [2.925, 5.505, 5.52], [-2.948, 11.378, 5.52], [-2.939, 5.584, 6.001], [-8.812, 11.458, 6.001], [2.936, 3.104, 6.032], [-2.938, 8.978, 6.032], [-2.947, 3.091, 5.965], [-8.821, 8.965, 5.965], [-0.017, 7.323, 6.826], [-5.89, 13.197, 6.826], [-0.024, 1.449, 6.78], [-5.898, 7.323, 6.78], [1.624, 4.416, 7.949], [-4.25, 10.29, 7.949], [-4.261, 4.379, 7.982], [-10.135, 10.252, 7.982], [4.241, 4.427, 7.955], [-1.633, 10.301, 7.955], [-1.622, 4.367, 7.987], [-7.496, 10.241, 7.987], [-8.805, 14.648, 7.93], [-2.932, 8.774, 7.93], [2.927, 8.798, 8.084], [-2.947, 14.672, 8.084], [-2.933, 5.865, 7.937], [-8.807, 11.738, 7.937], [2.926, 5.813, 8.22], [-2.947, 11.686, 8.22], [-1.61, 7.318, 8.068], [-7.484, 13.192, 8.068], [4.234, 7.297, 8.084], [-1.64, 13.171, 8.084], [-4.289, 7.318, 7.998], [-10.163, 13.192, 7.998], [1.628, 7.296, 8.074], [-4.246, 13.17, 8.074], [-0.0, 10.279, 9.057], [-5.874, 16.152, 9.057], [-0.0, 4.405, 9.057], [-5.874, 10.279, 9.057], [-2.933, 8.666, 9.96], [-8.823, 14.568, 9.984], [2.93, 8.637, 10.106], [-2.942, 14.537, 10.036], [-2.946, 5.97, 9.979], [-8.823, 11.868, 9.979], [2.946, 6.002, 10.173], [-2.946, 11.891, 10.102], [1.46, 1.462, 9.973], [-4.427, 7.307, 9.953], [1.468, 7.347, 10.233], [-4.412, 13.227, 10.129], [-1.458, 7.317, 10.001], [-7.334, 13.217, 10.005], [4.4, 7.323, 10.078], [-1.469, 13.223, 10.112], [0.038, 8.69, 10.23], [-5.863, 14.578, 10.201], [-0.08, 2.776, 10.222], [-5.877, 8.666, 10.118], [0.044, 5.99, 10.282], [-5.864, 11.874, 10.16], [-0.056, 0.129, 10.236], [-5.903, 5.978, 10.186], [2.961, 4.328, 11.317], [-2.964, 10.258, 11.158], [-3.02, 4.438, 11.249], [-8.729, 10.261, 11.17], [-1.353, 7.367, 11.935], [-7.186, 13.194, 11.955], [-1.188, 1.401, 12.499], [-7.159, 7.382, 12.071], [1.347, 1.456, 11.938], [-4.546, 7.344, 11.924], [1.231, 7.425, 12.346], [-4.588, 13.187, 12.095], [-0.046, 5.841, 12.288], [-5.833, 11.704, 12.123], [5.985, 5.824, 12.201], [-0.098, 11.767, 12.161], [-0.068, 8.877, 12.202], [-5.766, 14.69, 12.177], [-0.067, 2.942, 12.18], [-5.86, 8.819, 12.078], [1.242, 4.346, 12.324], [-4.553, 10.242, 12.299], [1.179, 10.344, 12.465], [-4.4, 16.132, 12.406], [-1.432, 10.336, 12.414], [-7.042, 16.134, 12.455], [-1.458, 4.322, 12.44], [-7.125, 10.248, 12.38], [-2.946, 7.828, 12.81], [-8.797, 12.958, 12.874], [4.485, 7.26, 14.687], [0.601, 3.377, 14.863], [-2.163, 3.948, 14.734], [2.479, 5.28, 14.854], [-0.321, 5.876, 14.905], [-3.073, 6.402, 14.912], [-5.869, 7.005, 14.822], [1.588, 7.753, 14.698], [-1.202, 8.343, 14.851], [-3.971, 8.946, 14.869], [-6.859, 9.504, 14.759], [-9.625, 10.05, 14.734], [0.905, 10.344, 14.732], [-1.929, 10.865, 14.746], [-4.818, 11.42, 14.83], [-7.535, 12.006, 14.887], [-10.422, 12.566, 14.845], [-2.834, 13.384, 14.798], [-5.595, 13.944, 14.858], [-8.457, 14.531, 14.903], [-6.6, 16.412, 14.751], [0.092, 1.82, 16.892], [2.089, 3.784, 16.971], [-0.743, 4.318, 16.93], [4.048, 5.752, 16.866], [1.258, 6.318, 16.916], [-1.57, 6.86, 16.973], [-4.355, 7.412, 16.929], [3.197, 8.248, 16.804], [0.431, 8.82, 16.858], [-2.39, 9.393, 16.914], [-5.257, 9.92, 16.926], [-8.028, 10.474, 16.905], [-3.506, 4.859, 16.906], [-0.422, 11.32, 16.861], [-3.219, 11.88, 16.89], [-6.004, 12.439, 16.945], [-8.842, 12.995, 16.943], [-7.175, 7.969, 16.883], [-4.047, 14.412, 16.89], [-6.866, 14.961, 16.928], [-10.83, 11.03, 16.877], [4.416, 7.235, 19.088], [0.5, 3.32, 19.088], [-2.297, 3.879, 19.088], [2.458, 5.278, 19.088], [-0.339, 5.837, 19.088], [-3.136, 6.396, 19.088], [-5.933, 6.956, 19.088], [1.619, 7.795, 19.088], [-1.178, 8.354, 19.088], [-3.975, 8.914, 19.088], [-6.772, 9.473, 19.088], [-9.569, 10.032, 19.088], [0.78, 10.312, 19.088], [-2.017, 10.871, 19.088], [-4.814, 11.431, 19.088], [-7.611, 11.99, 19.088], [-10.408, 12.55, 19.088], [-2.856, 13.389, 19.088], [-5.653, 13.948, 19.088], [-8.45, 14.507, 19.088], [-6.492, 16.465, 19.088], [0.127, 1.828, 21.244], [2.085, 3.786, 21.244], [-0.712, 4.345, 21.244], [4.043, 5.744, 21.244], [1.246, 6.303, 21.244], [-1.551, 6.862, 21.244], [-4.348, 7.422, 21.244], [3.204, 8.261, 21.244], [0.407, 8.82, 21.244], [-2.39, 9.38, 21.244], [-5.187, 9.939, 21.244], [-7.984, 10.498, 21.244], [-3.509, 4.905, 21.244], [-0.432, 11.338, 21.244], [-3.229, 11.897, 21.244], [-6.026, 12.456, 21.244], [-8.823, 13.016, 21.244], [-7.145, 7.981, 21.244], [-4.068, 14.414, 21.244], [-6.865, 14.974, 21.244], [-10.781, 11.058, 21.244]]}, "structure_relaxed_by_DFT": {"cell_angstrom": [[5.874, 5.874, 0.0], [-11.747, 11.747, 0.0], [0.0, 0.0, 26.744]], "elements": ["Zn", "Zn", "O", "O", "O", "O", "O", "O", "O", "O", "Ga", "Ga", "Ga", "Ga", "Ga", "Ga", "Ga", "Ga", "O", "O", "O", "O", "O", "O", "O", "O", "Zn", "Zn", "Zn", "Zn", "O", "O", "O", "O", "O", "O", "O", "O", "Ga", "Ga", "Ga", "Ga", "Ga", "Ga", "Ga", "Ga", "O", "O", "O", "O", "O", "O", "O", "O", "Zn", "Zn", "Zn", "Zn", "O", "O", "O", "O", "O", "O", "O", "O", "Ga", "Ga", "Ga", "Ga", "Ga", "Ga", "Ga", "Ga", "O", "O", "O", "O", "O", "O", "O", "O", "Zn", "Zn", "Zn", "Zn", "O", "O", "O", "O", "O", "O", "O", "O", "Ga", "Ga", "Ga", "Ga", "Ga", "Ga", "Ga", "Ga", "O", "O", "O", "O", "O", "O", "O", "O", "Zn", "Zn", "Os", "Os", "Os", "Os", "Os", "Os", "Os", "Os", "Os", "Os", "Os", "Os", "Os", "Os", "Os", "Os", "Os", "Os", "Os", "Os", "Os", "Os", "Os", "Os", "Os", "Os", "Os", "Os", "Os", "Os", "Os", "Os", "Os", "Os", "Os", "Os", "Os", "Os", "Os", "Os", "Os", "Os", "Os", "Os", "Os", "Os", "Os", "Os", "Os", "Os", "Os", "Os", "Os", "Os", "Os", "Os", "Os", "Os", "Os", "Os", "Os", "Os", "Os", "Os", "Os", "Os", "Os", "Os", "Os", "Os", "Os", "Os", "Os", "Os", "Os", "Os", "Os", "Os", "Os", "Os", "Os", "Os", "Os", "Os"], "positions_angstrom": [[2.903, 7.26, 5.5], [-2.971, 13.133, 5.5], [-0.075, 11.529, 5.812], [-5.949, 17.402, 5.812], [0.06, 5.662, 5.837], [-5.813, 11.536, 5.837], [0.049, 8.982, 5.816], [-5.825, 14.856, 5.816], [-0.064, 3.116, 5.792], [-5.938, 8.99, 5.792], [-7.298, 16.054, 5.978], [-1.425, 10.181, 5.978], [-1.386, 4.456, 6.042], [-7.26, 10.33, 6.042], [1.412, 4.307, 5.982], [-4.461, 10.18, 5.982], [1.374, 10.328, 6.044], [-4.499, 16.202, 6.044], [2.925, 5.505, 5.52], [-2.948, 11.378, 5.52], [-2.939, 5.584, 6.001], [-8.812, 11.458, 6.001], [2.936, 3.104, 6.032], [-2.938, 8.978, 6.032], [-2.947, 3.091, 5.965], [-8.821, 8.965, 5.965], [-0.017, 7.323, 6.826], [-5.89, 13.197, 6.826], [-0.024, 1.449, 6.78], [-5.898, 7.323, 6.78], [1.624, 4.416, 7.949], [-4.25, 10.29, 7.949], [-4.261, 4.379, 7.982], [-10.135, 10.252, 7.982], [4.241, 4.427, 7.955], [-1.633, 10.301, 7.955], [-1.622, 4.367, 7.987], [-7.496, 10.241, 7.987], [-8.805, 14.648, 7.93], [-2.932, 8.774, 7.93], [2.927, 8.798, 8.084], [-2.947, 14.672, 8.084], [-2.933, 5.865, 7.937], [-8.807, 11.738, 7.937], [2.926, 5.813, 8.22], [-2.947, 11.686, 8.22], [-1.61, 7.318, 8.068], [-7.484, 13.192, 8.068], [4.234, 7.297, 8.084], [-1.64, 13.171, 8.084], [-4.289, 7.318, 7.998], [-10.163, 13.192, 7.998], [1.628, 7.296, 8.074], [-4.246, 13.17, 8.074], [0.0, 10.279, 9.057], [-5.874, 16.152, 9.057], [0.0, 4.405, 9.057], [-5.874, 10.279, 9.057], [-2.942, 8.676, 9.958], [-8.83, 14.561, 9.957], [2.92, 8.64, 10.079], [-2.936, 14.539, 10.022], [-2.95, 5.973, 9.964], [-8.821, 11.868, 9.96], [2.929, 5.986, 10.16], [-2.946, 11.889, 10.091], [1.437, 1.462, 9.951], [-4.431, 7.315, 9.954], [1.468, 7.347, 10.247], [-4.41, 13.226, 10.133], [-1.445, 7.31, 9.996], [-7.33, 13.219, 9.993], [4.376, 7.311, 10.153], [-1.472, 13.234, 10.122], [0.029, 8.691, 10.203], [-5.852, 14.571, 10.178], [-0.095, 2.784, 10.181], [-5.878, 8.68, 10.135], [0.048, 5.977, 10.284], [-5.855, 11.865, 10.159], [-0.051, 0.125, 10.191], [-5.916, 5.989, 10.167], [2.956, 4.312, 11.302], [-2.988, 10.276, 11.171], [-3.039, 4.426, 11.228], [-8.723, 10.264, 11.152], [-1.34, 7.366, 11.896], [-7.198, 13.205, 11.904], [-1.236, 1.389, 12.336], [-7.186, 7.384, 12.066], [1.318, 1.47, 11.882], [-4.544, 7.343, 11.895], [1.28, 7.461, 12.28], [-4.565, 13.19, 12.071], [-0.016, 5.862, 12.328], [-5.856, 11.737, 12.134], [5.978, 5.832, 12.17], [-0.108, 11.77, 12.146], [-0.07, 8.868, 12.197], [-5.763, 14.697, 12.175], [-0.097, 2.941, 12.132], [-5.86, 8.811, 12.12], [1.246, 4.314, 12.334], [-4.544, 10.267, 12.381], [1.162, 10.346, 12.413], [-4.391, 16.144, 12.363], [-1.455, 10.356, 12.408], [-7.047, 16.145, 12.386], [-1.536, 4.238, 12.464], [-7.129, 10.252, 12.359], [-2.931, 7.818, 12.743], [-8.82, 12.944, 12.784], [4.451, 7.242, 14.618], [0.587, 3.372, 14.749], [-2.156, 3.946, 14.626], [2.459, 5.254, 14.765], [-0.3, 5.876, 14.827], [-3.094, 6.389, 14.822], [-5.874, 7.006, 14.743], [1.604, 7.749, 14.624], [-1.23, 8.319, 14.765], [-3.982, 8.913, 14.778], [-6.874, 9.485, 14.68], [-9.644, 10.034, 14.646], [0.872, 10.334, 14.663], [-1.927, 10.849, 14.661], [-4.812, 11.382, 14.725], [-7.582, 11.998, 14.793], [-10.395, 12.574, 14.762], [-2.854, 13.377, 14.695], [-5.639, 13.925, 14.758], [-8.432, 14.509, 14.809], [-6.576, 16.416, 14.681], [0.084, 1.808, 16.778], [2.076, 3.769, 16.844], [-0.747, 4.318, 16.818], [4.044, 5.74, 16.763], [1.254, 6.302, 16.811], [-1.573, 6.844, 16.861], [-4.366, 7.401, 16.814], [3.202, 8.243, 16.718], [0.417, 8.804, 16.77], [-2.402, 9.383, 16.812], [-5.254, 9.912, 16.821], [-8.027, 10.462, 16.816], [-3.517, 4.846, 16.802], [-0.438, 11.311, 16.767], [-3.227, 11.868, 16.768], [-6.016, 12.427, 16.832], [-8.84, 12.986, 16.824], [-7.177, 7.958, 16.774], [-4.07, 14.396, 16.781], [-6.852, 14.948, 16.826], [-10.81, 11.024, 16.78], [4.413, 7.231, 18.94], [0.497, 3.316, 18.94], [-2.3, 3.875, 18.94], [2.455, 5.274, 18.94], [-0.342, 5.833, 18.94], [-3.139, 6.392, 18.94], [-5.936, 6.952, 18.94], [1.616, 7.791, 18.94], [-1.181, 8.35, 18.94], [-3.978, 8.91, 18.94], [-6.775, 9.469, 18.94], [-9.572, 10.028, 18.94], [0.777, 10.308, 18.94], [-2.02, 10.867, 18.94], [-4.817, 11.427, 18.94], [-7.614, 11.986, 18.94], [-10.411, 12.546, 18.94], [-2.859, 13.385, 18.94], [-5.656, 13.944, 18.94], [-8.453, 14.503, 18.94], [-6.495, 16.461, 18.94], [0.124, 1.824, 21.096], [2.082, 3.782, 21.096], [-0.715, 4.341, 21.096], [4.04, 5.74, 21.096], [1.243, 6.299, 21.096], [-1.554, 6.858, 21.096], [-4.351, 7.418, 21.096], [3.201, 8.257, 21.096], [0.404, 8.816, 21.096], [-2.393, 9.376, 21.096], [-5.19, 9.935, 21.096], [-7.987, 10.494, 21.096], [-3.512, 4.901, 21.096], [-0.435, 11.334, 21.096], [-3.232, 11.893, 21.096], [-6.029, 12.452, 21.096], [-8.826, 13.012, 21.096], [-7.148, 7.977, 21.096], [-4.071, 14.41, 21.096], [-6.868, 14.97, 21.096], [-10.784, 11.054, 21.096]]}, "run_times": ["search of a film's placings with PET-MAD (196 atoms): 235 s on 16 vCPUs (AMD EPYC).", "r²SCAN+rVV10 relaxation of a slab, 5 runs (84 to 196 atoms): 56 to 975 s each on 16 vCPUs (AMD EPYC, Intel Xeon).", "r²SCAN+rVV10 levels of a slab (196 atoms): 258 s on 16 vCPUs (AMD EPYC)."]}